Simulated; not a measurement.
{"formula": "Ti5Si3", "space_group": "P6_3/mcm", "property": "relaxed structure and ground state", "method": {"name": "BEEF-vdW", "program": "VASP 6.6.1", "in_general": "The crystal is relaxed with density functional theory in VASP, a plane-wave PAW code, using BEEF-vdW, a nonlocal van der Waals functional that was trained on molecules, solids and surfaces, with spin. DFT starts from a learned potential's guess (PET-MAD or PET-OMat) where that lies near the starting structure, and from the starting structure too where the guess goes far. A few collinear magnetic orders are tried wherever a moment survives, and the relaxation keeps the starting symmetry unless such an order lowers it. All this is at 0 K, for perfectly ordered crystals, without zero-point energy, spin–orbit coupling or a Hubbard U. VASP gives the energies, forces and stresses, and our own optimiser moves the atoms and the cell, with the stress corrected for the finite cutoff."}, "values": {"volume_Å3_per_atom": 15.41, "density_g_per_cm3": 4.36, "formation_energy_eV_per_atom": -0.758, "band_gap_eV": 0.0, "magnetic_order": "none"}, "structure": {"cell": {"a": 7.459, "c": 5.115}, "sites": [["Ti", "4d", "1/3", "2/3", 0], ["Ti", "6g", 0.2496, 0, 0.25], ["Si", "6g", 0.6075, 0, 0.25]], "relaxed_in": "BEEF-vdW", "starting_structure": "a measured one from the Crystallography Open Database", "before_relaxation": {"space_group": "P6_3/mcm", "cell": {"a": 7.465, "c": 5.162}, "sites": [["Ti", "4d", "1/3", "2/3", 0], ["Ti", "6g", 0.23, 0, 0.25], ["Si", "6g", 0.6, 0, 0.25]]}}, "measured": ["Measured at an unlisted temperature: a = 7.465 Å and c = 5.162 Å (Journal of Metals 3, 772, 1951; COD 1541130). The relaxed volume is 1.1% smaller. In the measured cell, the relaxed fractional coordinates put every atom within 0.15 Å of its measured place."], "notes_on_the_results": {"notes": ["Relaxed Ti₅Si₃: space group P6_3/mcm, 16 atoms in the primitive cell, 15.41 Å³ per atom, 4.36 g/cm³", "Neighbours: Ti1 has 8 Ti (2 at 2.56 and 6 at 3.12 Å) and 6 Si at 2.63 Å. Ti2 has 5 Si (2 at 2.57, 1 at 2.67 and 2 at 2.77 Å) and 10 Ti (4 at 3.12, 4 at 3.16 and 2 at 3.22 Å). Si has 9 Ti at 2.57 to 2.77 Å. The shortest Si–Si distance is 3.02 Å.", "Formation energy: −0.758 eV per atom, from hcp Ti (space group P6_3/mmc) and Si (space group Fd-3m).", "Magnetism: no moments. No lower state came from starting with parallel spins.", "Band gap (BEEF-vdW): none, so it is a metal. The density of states at the Fermi level, averaged over about 0.1 eV, is 0.55 per eV per atom."]}, "run_times": {"this_calculation": ["VASP, BEEF-vdW single point, 4 runs (16 atoms): from 71 s (150 k-points, light settings) to 98 s (216 k-points) on 32 vCPUs, summing to 5.8 min.", "The learned potential PET-OMat, finite-difference Hessian to precondition DFT's relaxation, 2 runs (16 atoms): 9 to 11 s each on 4 vCPUs (AMD EPYC).", "VASP, BEEF-vdW relaxation, 2 runs (16 atoms): 3.1 min (96 k-points, 4 steps) and 5.8 min (216 k-points, 3 steps) on 32 vCPUs.", "VASP, BEEF-vdW single point with band energies (16 atoms, 216 k-points, bands at 72 k-points): 3.3 min on 32 vCPUs (Intel Xeon).", "Together these used 9.6 vCPU-hours."]}}